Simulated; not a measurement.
{"formula": "InSb", "space_group": "F-43m", "property": "a dopant's or impurity's charge states, levels and formation energy", "of": {"defect": "Si on In's site"}, "series": ["Guests on In's site in InSb (F-43m)", "Si on In's site in different crystals"], "results": {"r²SCAN+rVV10": {"method": {"name": "r²SCAN+rVV10 supercell at one k-point, searched from several starting structures in PBEsol, corrected for its size, and set against HSE06's band edges, with the energies of the states that are stable or nearly so from a larger supercell of 128 atoms at four k-points", "program": "VASP 6.6.1 for the supercells and the alignment of the band edges, and our DFT code for the host's permittivities, gap in HSE06 and competing phases, with our own scripts for the search, the relaxations and the size correction", "known_error": "As it's run here, 16 levels of single donors were 0.12 eV from measured ones on average, or 39% of their mean depth. It gave no value for 4 more, which may be the harder ones. For impurities of all sorts it missed our pass mark in Ge, since it lacked over a fifth of the levels and it often mistook the change from one guest to another: 29 levels were 24% of the gap off on average, and mostly too high. The tests of the method as it's run here weren't blind: the calculation, and our rules for which values count, were refined after results on those cases had been seen, though nothing was fitted to them. With earlier builds and no larger supercell, a blind test missed our pass mark on 20 donors, whose depths were 0.15 eV from measured ones on average (75% of the mean depth). Formation energies were checked only for 8 interstitial 3d metals in Si, and were 0.43 eV (16%) from measured ones on average, and mostly too low.", "formation_energies": "They are VASP's, all lowered by 0.02 eV, which is our DFT code's difference from it on single points at a charge of +1, each with its own elements. That is because VASP's PAW files here are lighter."}, "values": {"host_band_gap_in_HSE06_eV": 0.36, "stable_charges": [1, 0], "transition_levels": [{"charges": "+1/0", "rests_on": "a hydrogen-like model with r²SCAN's band mass", "above_valence_band_eV": 0.36, "below_conduction_band_eV": 0.0, "kind": "shallow donor"}], "formation_energy_with_fermi_level_at_valence_band_top_eV": {"+1": 0.42, "0": 0.78}, "formation_energy_with_fermi_level_in_mid_gap_eV": 0.6, "growth_for_these_energies": {"favours_the_defect": "most", "chemical_potentials_from_elements_at_0_K_eV": {"Si": 0.0, "In": -0.41}, "in_equilibrium_with": ["elemental Sb", "elemental Si"]}}, "bader_charges": {"method": "Bader's partition of r²SCAN+rVV10's density in our DFT code, on VASP's structures and spins, in units of e. They are usually much smaller than formal charges.", "by_the_cell's_charge": {"+1": {"guest": 0.21, "atom_that_it_replaces": 0.53, "nearest_neighbours": [{"element": "Sb", "count": 4, "mean_charge": -0.39, "in_the_perfect_crystal": -0.53}]}}}, "second_code": {"method": "Our DFT code repeated the stable states in r²SCAN+rVV10 as single points on VASP's structures and spins, with its own PAW files and its own energies of the elements. It then searched each for a lower electronic state, with the spin free and the atoms held. The structures, the band edges, any change in a larger supercell and any hydrogen-like estimate are taken from the first calculation, so those aren't checked.", "formation_energy_from_the_elements_in_mid_gap": {"VASP_eV": 1.03, "dft_eV": 1.01, "difference_as_percent": -1.9}, "search_by_charge": {"+1": "It found no state more than 0.05 eV lower."}}}, "HSE06": {"method": {"name": "HSE06 supercell at one k-point, with the atoms relaxed from where r²SCAN+rVV10 left them after a search in PBEsol, and corrected for its size, with r²SCAN+rVV10's changes of energy in a larger supercell of 128 atoms at four k-points", "program": "Our DFT code, after the semilocal runs in VASP 6.6.1, with our own scripts for the search, the relaxations and the size correction", "known_error": "As it's run here, 19 levels of single donors were 0.10 eV from measured ones on average, or 32% of their mean depth. It gave no value for 1 more, which may be the harder ones. For impurities of all sorts it missed our pass mark in Ge, since it lacked over a fifth of the levels and it often mistook the change from one guest to another: 30 levels were 24% of the gap off on average, and mostly too high. The tests of the method as it's run here weren't blind: the calculation, and our rules for which values count, were refined after results on those cases had been seen, though nothing was fitted to them. With an earlier build of VASP, no larger supercell and the atoms held, a blind test missed our pass mark on 20 donors, whose depths were 0.13 eV from measured ones on average (59% of the mean depth)."}, "values": {"host_band_gap_eV": 0.36, "stable_charges": [1, 0], "transition_levels": [{"charges": "+1/0", "rests_on": "a hydrogen-like model with r²SCAN's band mass", "above_valence_band_eV": 0.36, "below_conduction_band_eV": 0.0, "kind": "shallow donor"}]}}, "DD-RSH-CAM": {"method": {"name": "DD-RSH-CAM supercell at one k-point, with the atoms relaxed from where r²SCAN+rVV10 left them after a search in PBEsol, and corrected for its size, with r²SCAN+rVV10's changes of energy in a larger supercell of 128 atoms at four k-points", "program": "Our DFT code, after the semilocal runs in VASP 6.6.1, with our own scripts for the search, the relaxations and the size correction", "known_error": "As it's run here, 20 levels of single donors were 0.15 eV from measured ones on average, or 50% of their mean depth, and mostly too deep. For impurities of all sorts it missed our pass mark in Ge, since it lacked over a fifth of the levels and it often mistook the change from one guest to another: 30 levels were 23% of the gap off on average, and mostly too high. The tests of the method as it's run here weren't blind: the calculation, and our rules for which values count, were refined after results on those cases had been seen, though nothing was fitted to them. With an earlier build of VASP, no larger supercell and the atoms held, a blind test missed our pass mark on 17 donors, whose depths were 0.19 eV from measured ones on average (79% of the mean depth)."}, "values": {"host_band_gap_eV": 0.44, "stable_charges": [1, 0], "transition_levels": [{"charges": "+1/0", "rests_on": "a hydrogen-like model with r²SCAN's band mass", "above_valence_band_eV": 0.44, "below_conduction_band_eV": 0.0, "kind": "shallow donor"}]}}}, "agreement": "The functionals r²SCAN+rVV10, HSE06 and DD-RSH-CAM agree that this defect can turn positive (a donor level), and that it is stable at a charge of +1 and 0. A level counts here however deep it is, and needn't dope the crystal. The one level that can be compared is (+1/0): r²SCAN+rVV10, HSE06 and DD-RSH-CAM make it shallow by the same hydrogen-like model, and differ by under 1% of the gap. These results aren't independent: the hybrids start from r²SCAN+rVV10's structures and spins, or from each other's, and try no other charge, and r²SCAN+rVV10 takes HSE06's band edges.", "formation_energy_from_the_elements_in_mid_gap": {"about": "The guest comes from its element at 0 K, and any atom that it replaces returns to its own, so no compound limits their chemical potentials. The Fermi level is in the middle of HSE06's gap, and each method has its own lowest charge there. The elements have r²SCAN's structures and magnetic orders in each method, but for weak moments and moves worth under 0.05 eV, and any change that r²SCAN found in a larger supercell is added in each. Unless it's noted otherwise, the r²SCAN and rev-vdW-DF2 values are VASP's, shifted by our DFT code's difference from it on single points in r²SCAN. The HSE06 value comes from the same code and supercells as its levels, with no dispersion forces. The rev-vdW-DF2 value comes from single points in VASP on r²SCAN's structures and spins, at each charge within 0.5 eV of the lowest in r²SCAN. HSE06's and rev-vdW-DF2's formation energies haven't been checked against measurements.", "r²SCAN+rVV10": {"program": "VASP, shifted towards our DFT code", "charge": 1, "energy_eV": 1.01}, "HSE06": {"program": "our DFT code", "charge": 1, "energy_eV": 1.0, "by_charge_with_fermi_level_at_valence_band_top_eV": {"+1": 0.81}}, "rev-vdW-DF2": {"program": "VASP, shifted towards our DFT code", "charge": 1, "energy_eV": 0.66}, "agreement": {"on_the_sign": "they agree", "spread_eV": 0.35, "spread_as_percent_of_the_mean_size": 39}}, "explaining_quantities": {"about": "These are for the first supercell, and the charges that came out stable, except those whose energy is only an estimate. Each functional relaxes from the last one's structure, and stops once it's predicted to gain under 8 meV more (16 in r²SCAN, after its first step), so distances may be a few hundredths of an Å off its own minimum, or still the last one's. One k-point can split bonds that should be equal, by as much as 6% for a soft centre in a narrow gap, and so a splitting of that size doesn't show a real distortion. A guest's move off its site may be false too. Orbitals are Kohn–Sham ones at the supercell's one k-point, which misses the band edges, and count from that functional's own valence-band top with no correction for the cell's charge, so they aren't transition levels. The nearest atoms needn't all be bonded.", "host_band_edges_on_r²SCAN+rVV10's_structure_with_the_mean_potentials_aligned": {"r²SCAN+rVV10": {"valence_band_top_eV": 0.0, "conduction_band_bottom_eV": 0.11}, "HSE06": {"valence_band_top_eV": -0.2, "conduction_band_bottom_eV": 0.16}}, "host_static_permittivity_in_HSE06_principal_values": [16.0, 16.0, 16.0], "r²SCAN+rVV10": {"moments_and_shares": "within VASP's atomic spheres", "nearest_atoms_of_the_replaced_atom_Å": {"Sb": [2.82, 2.82, 2.82, 2.82]}, "by_charge": {"+1": {"no_atom_moved_in_this_functional": true, "nearest_atoms_Å": {"Sb": [2.65, 2.65, 2.66, 2.66]}, "guest_off_its_site_Å": 0.02, "largest_move_of_a_host_atom_Å": 0.18, "the_cell's_moment_μB": 0, "highest_filled_orbital": {"eV": -0.17, "percent_on_the_guest": 0}, "lowest_empty_orbital": {"eV": 0.8, "percent_on_the_guest": 16}}}}, "HSE06": {"moments_and_shares": "Hirshfeld's and Voronoi's, in our DFT code", "nearest_atoms_of_the_replaced_atom_Å": {"Sb": [2.82, 2.82, 2.82, 2.82]}, "by_charge": {"+1": {"no_atom_moved_in_this_functional": true, "nearest_atoms_Å": {"Sb": [2.65, 2.65, 2.66, 2.66]}, "guest_off_its_site_Å": 0.02, "largest_move_of_a_host_atom_Å": 0.18, "the_cell's_moment_μB": 0, "highest_filled_orbital": {"eV": -0.22, "percent_on_the_guest": 1}, "lowest_empty_orbital": {"eV": 1.15, "percent_on_the_guest": 13}}}}, "DD-RSH-CAM": {"moments_and_shares": "Hirshfeld's and Voronoi's, in our DFT code", "nearest_atoms_of_the_replaced_atom_Å": {"Sb": [2.82, 2.82, 2.82, 2.82]}, "by_charge": {"+1": {"no_atom_moved_in_this_functional": true, "nearest_atoms_Å": {"Sb": [2.65, 2.65, 2.66, 2.66]}, "guest_off_its_site_Å": 0.02, "largest_move_of_a_host_atom_Å": 0.18, "the_cell's_moment_μB": 0, "highest_filled_orbital": {"eV": -0.2, "percent_on_the_guest": 1}, "lowest_empty_orbital": {"eV": 1.13, "percent_on_the_guest": 13}}}}}, "structure": {"host": {"relaxed_in": "r²SCAN+rVV10", "relaxed_by": "our DFT code", "cell": {"a": 6.521}, "sites": [["In", "4a", 0, 0, 0], ["Sb", "4c", 0.25, 0.25, 0.25]], "starting_structure": "a measured one from the Crystallography Open Database"}, "defect_in_r²SCAN+rVV10": {"supercell_vectors_Å": [[9.781, 0.0, -9.781], [0.0, 9.781, -9.781], [9.781, 9.781, 0.0]], "the_16_nearest_atoms_from_the_guest_by_charge_Å": {"+1": [["Sb", -1.54, -1.52, 1.54], ["Sb", 1.55, -1.51, -1.54], ["Sb", 1.52, 1.55, 1.53], ["Sb", -1.53, 1.55, -1.53], ["In", -0.02, -3.23, -3.24], ["In", -3.25, -3.23, -0.03], ["In", 3.25, -3.22, 0.04], ["In", 0.03, -3.23, 3.26], ["In", -3.24, -0.01, -3.25], ["In", -3.24, 0.05, 3.25], ["In", 3.25, 0.06, -3.24], ["In", 3.25, 0.0, 3.25], ["In", 0.03, 3.26, -3.24], ["In", -3.24, 3.26, 0.03], ["In", 3.24, 3.27, -0.02], ["In", -0.03, 3.27, 3.25]]}}}, "notes": {"on all the methods": ["Charges from +1 to −1 were calculated, in a supercell of 54 atoms whose images lie 13.8 Å apart. There, at one mean-value k-point, away from Γ, VASP relaxed 17 defect structures with PBEsol, and then, with r²SCAN+rVV10, the best at each charge that the defect held. A relaxation stops, often at its first step in the second functional, once it is predicted to gain under 4 meV more in the first or 8 meV in the second (16 after its first step), and that gain is counted. One that runs out of steps may have up to 50 meV left. The size correction (after Kumagai and Oba) uses a static permittivity of 16.0, from our DFT code's perturbation theory with HSE06. That permittivity may not be converged. Of the structures in PBEsol, 8 began from random distortions, at charges of +1 and 0. Where PBEsol left other forms near the best there, the lowest few were relaxed in r²SCAN+rVV10 too. That stage found no clearly lower state that is counted.", "At a charge of +1, it has 4 Sb at 2.66 Å, where In had 4 Sb at 2.82 Å.", "With so narrow a gap in r²SCAN the bands are far from parabolic, so the band mass is rough, and so is a shallow level's depth.", "Only the nearest neighbours are listed, so longer bonds may be left out.", "Every value leaves out spin–orbit coupling.", "The host was relaxed with its symmetry kept. On a coarser k-mesh that both codes took, VASP's gap with the supercell's PAW files differs from our DFT code's in HSE06 by +0.021 eV (+5.8%), and in DD-RSH-CAM by +0.098 eV (+22.5%). The conduction-band bottom is set by our DFT code's gap, so depths below it from VASP's cells would change by as much against VASP's own.", "DD-RSH-CAM's share of exact exchange comes from the electronic permittivity in HSE06, since r²SCAN nearly closes the gap, and wasn't made self-consistent. Fitted to the screening in the random-phase approximation on r²SCAN's bands, its inverse range is 1.12 Å⁻¹.", "Spin–orbit coupling closes the host's gap in r²SCAN, or nearly does, and may invert its bands, so that gap's change may understate how far the edges move.", "The search can still miss a lower structure. In 91 settled defects of a random sample, twelve further random starting structures at each charge that they held lowered the least energy at some Fermi level by over 0.1 eV in 11, in r²SCAN's first supercell. The median of those falls was 0.4 eV (17% of the gap), and the largest 1.9 eV. Counting unstable charges too, 27 of 424 states fell by over 0.1 eV. This record's values include no such further random structures.", "To scale any error here, 0.1 eV is 28% of this crystal's gap in HSE06. The tests and other runs of ours that the methods' notes cite mostly used earlier builds of the programs."], "on r²SCAN+rVV10": ["Aligned by the mean electrostatic potential, HSE06's valence-band top lies 0.20 eV below r²SCAN+rVV10's, and its conduction-band bottom 0.05 eV above r²SCAN+rVV10's, whose gap is 0.11 eV with the supercell's settings. Spin–orbit coupling is left out, and may narrow that gap by up to a few tenths of an eV. Unless it is said below, a deep level stays put while those edges move, so its depth changes by that edge's shift.", "With r²SCAN+rVV10, VASP also relaxed the states that are stable or nearly so in a larger supercell, of 128 atoms whose images lie 18.4 Å apart, and corrected them likewise. That changed their energies by −0.06 eV at +1. In that cell they and the perfect crystal were last relaxed with four k-points in place of one, which by itself changed their energies by up to 0.01 eV. The results include those changes, while the structures are the first cell's. Any other charge takes the change of the nearest one that was repeated. Counting from the valence-band top, the first cell alone gave (+1/0) shallow, under 0.01 eV from the conduction-band bottom by a hydrogen-like model.", "The level (+1/0) is shallow: no deeper state of its electron was found by a search that began in PBEsol, and a hydrogen-like model with a calculated band mass of 0.045 free-electron masses binds it by under 0.01 eV.", "With the Fermi level at the valence-band top, the formation energy is 2.41 eV at a charge of −1. By these runs that charge is never stable, and in a larger cell the defect may not keep it.", "The chemical potentials rest on energies at 0 K in r²SCAN+rVV10, by our DFT code, of the elements, the host and any competing phases, each relaxed within its symmetry and searched for lower magnetic states in small cells. Those phases were picked from lists of known and predicted crystals by earlier calculations and learned potentials' estimates, so one may have been missed. Unmeasured cells that seem to be only the host with a little of the guest weren't counted."], "on HSE06": ["Our DFT code then relaxed the perfect cell and three of the defect's structures in HSE06, on the same lattice but without dispersion forces. The perfect cell's atoms hardly moved. The valence-band top is the perfect cell's highest level, moved by HSE06's step from its k-point to the true top, and the gap of 0.4 eV is HSE06's by our DFT code. Spin–orbit coupling is left out, and may narrow that gap by up to a few tenths of an eV.", "At each structure's end our DFT code searched for a lower electronic state, with the net spin free. The atoms were held in that search, so it can miss a state that is lower only once they have moved. For the states that count it found none more than 0.03 eV lower.", "With r²SCAN+rVV10, VASP also relaxed the states that are stable or nearly so in a larger supercell, of 128 atoms whose images lie 18.4 Å apart, and corrected them likewise. That changed their energies by −0.06 eV at +1. In that cell they and the perfect crystal were last relaxed with four k-points in place of one, which by itself changed their energies by up to 0.01 eV. HSE06 wasn't run in that cell, and its energies at those charges are given the same changes. Any other charge takes the change of the nearest one that was repeated.", "As the Fermi level rises through the gap, the defect's charge goes from +1 to 0. (+1/0) is shallow: no deeper state of its electron was found, and a hydrogen-like model with a calculated band mass of 0.045 free-electron masses binds it by under 0.01 eV. No negative state was found to be stable in the gap.", "Counting from the valence-band top, the study from r²SCAN+rVV10's energies, in the same gap, has (+1/0) shallow, under 0.01 eV from the conduction-band bottom by a hydrogen-like model.", "The defect's own relaxation in HSE06 gained 0.00 eV at +1, 0.00 eV at 0 and 0.01 eV at −1.", "A shallow level's depth isn't the hybrid's own, since the model takes the mass and permittivity that the study in r²SCAN used."], "on DD-RSH-CAM": ["Our DFT code then relaxed the perfect cell and three of the defect's structures in DD-RSH-CAM, on the same lattice but without dispersion forces. The perfect cell's atoms hardly moved. The valence-band top is the perfect cell's highest level, moved by DD-RSH-CAM's step from its k-point to the true top, and the gap of 0.4 eV is DD-RSH-CAM's by our DFT code. Spin–orbit coupling is left out, and may narrow that gap by up to a few tenths of an eV. DD-RSH-CAM's share of exact exchange falls from 100% at short range to 7% at long range, which is the inverse of the crystal's electronic permittivity, and is half way between at 0.4 Å.", "At each structure's end our DFT code searched for a lower electronic state, with the net spin free. The atoms were held in that search, so it can miss a state that is lower only once they have moved. For the states that count it found none more than 0.03 eV lower.", "With r²SCAN+rVV10, VASP also relaxed the states that are stable or nearly so in a larger supercell, of 128 atoms whose images lie 18.4 Å apart, and corrected them likewise. That changed their energies by −0.06 eV at +1. In that cell they and the perfect crystal were last relaxed with four k-points in place of one, which by itself changed their energies by up to 0.01 eV. DD-RSH-CAM wasn't run in that cell, and its energies at those charges are given the same changes. Any other charge takes the change of the nearest one that was repeated.", "As the Fermi level rises through the gap, the defect's charge goes from +1 to 0. (+1/0) is shallow: no deeper state of its electron was found, and a hydrogen-like model with a calculated band mass of 0.045 free-electron masses binds it by under 0.01 eV. No negative state was found to be stable in the gap.", "Counting from the valence-band top, the study from r²SCAN+rVV10's energies, in HSE06's gap of 0.4 eV, has (+1/0) shallow, under 0.01 eV from the conduction-band bottom by a hydrogen-like model.", "The defect's own relaxation in DD-RSH-CAM gained 0.00 eV at +1, 0.00 eV at 0 and 0.01 eV at −1.", "A shallow level's depth isn't the hybrid's own, since the model takes the mass and permittivity that the study in r²SCAN used."]}, "run_times": ["HSE06 single point, with a search for lower states, in our DFT code (54 atoms): 195 s on 8 vCPUs (AMD EPYC).", "HSE06 relaxation, with a search for lower states, in our DFT code, 4 runs (54 atoms): 96 to 517 s each on 8 vCPUs (AMD EPYC).", "HSE06 band edges of the host in our DFT code (2 atoms): 6 s on 16 vCPUs (AMD EPYC).", "DD-RSH-CAM single point, with a search for lower states, in our DFT code (54 atoms): 255 s on 8 vCPUs (AMD EPYC).", "DD-RSH-CAM relaxation, with a search for lower states, in our DFT code, 4 runs (54 atoms): 141 to 1,231 s each on 8 vCPUs (AMD EPYC, Intel Xeon).", "DD-RSH-CAM band edges of the host in our DFT code (2 atoms): 6 s on 16 vCPUs (AMD EPYC).", "HSE06 single point of a reference in our DFT code, 2 runs (1 to 2 atoms): 7 to 15 s each on 8 vCPUs (AMD EPYC).", "r²SCAN+rVV10 single point, with a search for lower states, in our DFT code, 2 runs (54 atoms): 46 to 89 s each on 8 vCPUs (AMD EPYC, Intel Xeon).", "r²SCAN+rVV10 single point of a reference in our DFT code, 2 runs (1 to 2 atoms): 3 to 5 s each on 8 vCPUs (AMD EPYC)."]}